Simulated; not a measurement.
{"formula": "CsH2PO4", "space_group": "P2_1/m", "property": "relaxed structure and ground state", "method": {"name": "PBE", "program": "dft", "in_general": "The crystal is relaxed with density functional theory in a plane-wave PAW code, using PBE, a GGA functional, with spin. DFT starts from a learned potential's guess (PET-MAD or PET-OMat) where that lies near the starting structure, and from the starting structure too where the guess goes far. A few collinear magnetic orders are tried wherever a moment survives, and the relaxation keeps the starting symmetry unless such an order lowers it. All this is at 0 K, for perfectly ordered crystals, without zero-point energy, spin–orbit coupling, a Hubbard U or long-range dispersion forces.", "caveats": ["In the real crystal, the H of each of the shortest hydrogen bonds lies in one of two places at random. Here it lies midway between them."]}, "values": {"volume_Å3_per_atom": 15.47, "density_g_per_cm3": 3.08, "formation_energy_eV_per_atom": -1.829, "band_gap_eV": 5.08, "least_direct_gap_eV": 5.19, "magnetic_order": "none"}, "structure": {"cell": {"a": 4.976, "b": 6.465, "c": 8.166, "beta": 109.57}, "sites": [["Cs", "2e", 0.45, 0.25, 0.731], ["H", "2a", 0, 0, 0], ["H", "2e", 0.6802, 0.25, 0.3404], ["P", "2e", 0.0352, 0.25, 0.2285], ["O", "2e", 0.3557, 0.25, 0.3196], ["O", "2e", 0.8963, 0.25, 0.379], ["O", "4f", 0.0792, 0.5514, 0.8816]], "relaxed_in": "PBE", "starting_structure": "a calculated one from the Materials Project", "before_relaxation": {"space_group": "P2_1/m", "cell": {"a": 4.949, "b": 6.589, "c": 8.039, "beta": 107.82}, "sites": [["Cs", "2e", 0.4494, 0.25, 0.7318], ["H", "2a", 0, 0, 0], ["H", "2e", 0.6723, 0.25, 0.345], ["P", "2e", 0.0316, 0.25, 0.2298], ["O", "2e", 0.3501, 0.25, 0.318], ["O", "2e", 0.8885, 0.25, 0.3828], ["O", "4f", 0.0796, 0.5555, 0.8802]]}}, "measured": ["Measured at an unlisted temperature, in space group P2_1: a = 4.883 Å, b = 6.372 Å, c = 7.906 Å and β = 107.73° (Itoh et al., Journal of the Physical Society of Japan 52, 2626, 1983; COD 1535907). That crystal had deuterium in place of hydrogen. The relaxed volume is 5.6% larger. The relaxed crystal is more symmetric than the measured one: its cell's shape differs by strains of up to 2.0%, and its atoms are displaced by up to 0.21 Å."], "notes_on_the_results": {"notes": ["Relaxed CsH₂PO₄: space group P2_1/m, 16 atoms in the primitive cell, 15.47 Å³ per atom, 3.08 g/cm³", "Neighbours: Cs has 12 O at 3.20 to 3.63 Å [1 more O at 4.18 Å]. H1 has 2 O at 1.21 Å (180° apart). H2 has 1 O at 1.01 Å, and faces 1 O at 1.57 Å (O–H···O 169°). P has 4 O (1 at 1.52, 2 at 1.56 and 1 at 1.60 Å). O1 has 1 P at 1.52 Å and 3 Cs (1 at 3.23 and 2 at 3.44 Å). O2 has 1 H at 1.01 Å, 1 P at 1.60 Å and 3 Cs (1 at 3.25 and 2 at 3.63 Å). O3 has 1 H at 1.21 Å, 1 P at 1.56 Å and 3 Cs (1 at 3.20, 1 at 3.49 and 1 at 3.54 Å). The shortest Cs–P distance is 3.93 Å.", "Formation energy: −1.829 eV per atom, from bcc Cs (space group Im-3m), H₂ molecules, black P (space group Cmce; measured enthalpies start from red P or else from white P, which lies higher) and O₂ molecules.", "Magnetism: no moments survive from a start with parallel spins.", "Band gap (PBE): 5.08 eV, indirect, from the zone-boundary point k = (0.5, 0, 0) to Γ. The least direct gap is 5.19 eV, at Γ. Here k is in the reciprocal axes of the conventional cell."]}, "run_times": {"this_calculation": ["The learned potential PET-MAD, first guess at the structure, which DFT may not use (16 atoms): 13 s on 4 vCPUs (Intel Xeon).", "PBE single point, 2 runs (16 atoms): 6 s (40 k-points, spin-polarised) and 8 s (162 k-points) on 4 vCPUs (AMD EPYC).", "PBE relaxation (16 atoms, 40 k-points, 8 steps): 9 s on 4 vCPUs (AMD EPYC).", "PBE single point with band energies (16 atoms, 40 k-points, bands at 104 k-points): 13 s on 16 vCPUs (Intel Xeon).", "PBE single point with band energies (16 atoms, 40 k-points, bands at 26 k-points): 5 s on 4 vCPUs (AMD EPYC).", "Together these used 6.2 vCPU-minutes."]}}